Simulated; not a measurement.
{"formula": "Tm5Mg24", "space_group": "I-43m", "property": "plasma frequency and Fermi velocity", "method": {"name": "r²SCAN", "program": "Our DFT code and BoltzTraP2 26.3.1", "known_error": "In our tests on 28 metals, its plasma frequencies missed the measured ones by 13% in the median and were mostly too high, most of all in the magnets Fe and FeSn, at 1.7 and 2.6 times the measured."}, "notes": ["BoltzTraP2 interpolated the bands from 104 irreducible k-points. The sums over the Fermi surface are at 300 K, without spin–orbit coupling. The plasma frequency is Drude's, unscreened. All electrons are taken to have one mean free path λ, which isn't calculated. Correlations that make electrons heavier are left out.", "The remaining notes are on the crystal's structure and ground state.", "Tm is calculated as trivalent, with its 4f electrons held in the core, so their moment and levels are left out. Its PAW file is pslibrary's, regenerated with an added f projector that was set by agreement with VASP."], "values": {"plasma_frequency_eV": 2.81, "rms_fermi_velocity_1e5_m_per_s": 3.33, "resistivity_times_mean_free_path_1e-16_ohm_m2": 24.5}, "structure": {"cell": {"a": 11.168}, "sites": [["Tm", "2a", 0, 0, 0], ["Tm", "8c", 0.186, 0.186, 0.186], ["Mg", "24g", 0.0903, 0.0903, 0.719], ["Mg", "24g", 0.1437, 0.1437, 0.4668]], "relaxed_in": "r²SCAN", "starting_structure": "a measured one from the Crystallography Open Database"}, "ground_state": {"method": "r²SCAN", "program": "our DFT code", "energy_above_hull_meV_per_atom": 0, "magnetic_order_without_4f_moments": "none"}, "notes_on_the_results": {"notes": ["On their own k-mesh, these sums have 0.65 states per eV and atom at the Fermi level."]}, "run_times": {"this_property": ["Our DFT code, r²SCAN single point with band energies, 7 runs (29 atoms, 4×4×4 k-mesh): from 23 s (bands at 10 k-points) to 2.5 min (bands at 320 k-points) on 16 vCPUs (AMD EPYC), summing to 9.7 min.", "BoltzTraP2, band interpolation and Boltzmann transport, 4 runs (29 atoms, 16 bands): from 4 s (10 irreducible k-points) to 4 s (104 irreducible k-points) on 4 vCPUs (AMD EPYC), summing to 16 s.", "Together these used 2.6 vCPU-hours."]}}